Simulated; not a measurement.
{"formula": "ScZr12In3", "space_group": "P4/mmm", "property": "orbital make-up of the electronic states", "method": {"name": "r²SCAN, with Löwdin's projections of the states", "program": "our DFT code", "known_error": "In our tests on 61 crystals, our DFT code and VASP agreed within 0.05 eV on a centre and 1 point on a share nine times in ten, but another choice of orbitals often changes a share by 10 to 60% of itself, and typically moves a centre by 0.1 eV, or by 0.3 for an early metal's d and 0.7 for a metal's p."}, "notes": ["Our DFT code projects the states on free atoms' orbitals, made orthogonal by Löwdin's method, and our own script averages over energy, so counts and shares are approximate.", "A shell's centre is the mean energy of the middle 80% of its filled states, over all its element's atoms, and its marks are the means around their 10% and 90% points. Its count includes its share of the bonds, so a formally empty shell has one too.", "Energies are from the Fermi level, and states are counted down to −17 eV. A shell may have gaps between its marks, so its centre is a mean and needn't be a level. Weight in a distant band can pull a mark far out, and the centre too.", "Densities of states are of both spins, and are converged to about 5%, except beside narrow peaks and in dips. Those at the Fermi level are averaged over about 0.1 eV, so beside a steep edge they take in its tail.", "The rest of the states lies in shells that aren't named, such as most elements' outer s, or in no orbital, as between the atoms. Most metals' empty p shells aren't projected on, so their neighbours' counts and shares take in part of that weight.", "The d shell of Sc is wide enough to take in part of the neighbours' states, so its weight in the filled states and at the Fermi level can be too high.", "These states are calculated without spin–orbit coupling, which would split In 5p."], "structure": {"cell": {"a": 4.483, "c": 18.012}, "sites": [["Sc", "1a", 0, 0, 0], ["Zr", "1c", 0.5, 0.5, 0], ["Zr", "1d", 0.5, 0.5, 0.5], ["Zr", "2h", 0.5, 0.5, 0.2546], ["Zr", "4i", 0, 0.5, 0.1275], ["Zr", "4i", 0, 0.5, 0.3766], ["In", "1b", 0, 0, 0.5], ["In", "2g", 0, 0, 0.2523]], "relaxed_in": "r²SCAN", "starting_structure": "a calculated one from the Alexandria database"}, "values": {"filled_shells": {"Sc 3d": {"electrons_per_atom": 1.7, "centre_eV": -1.17, "lower_mark_eV": -2.4, "upper_mark_eV": -0.2}, "Zr 4d": {"electrons_per_atom": 3.1, "centre_eV": -1.37, "lower_mark_eV": -3.2, "upper_mark_eV": -0.3}, "In 5s": {"electrons_per_atom": 1.1, "centre_eV": -6.29, "lower_mark_eV": -7.1, "upper_mark_eV": -4.4}, "In 5p": {"electrons_per_atom": 2.5, "centre_eV": -2.33, "lower_mark_eV": -3.8, "upper_mark_eV": -0.9}}, "states_at_the_fermi_level_per_eV_per_atom": 0.98, "mean_states_per_eV_per_atom_in_ranges_from_the_fermi_level": {"−1.5 to 0 eV": 1.09, "−0.3 to 0 eV": 0.95, "0 to 0.3 eV": 0.91, "0 to 1.5 eV": 1.01}, "shares_at_the_fermi_level_percent": {"Zr 4d": 77, "In 5p": 6, "Sc 3d": 5, "In 5s": 1, "the rest": 12}, "states_at_the_fermi_level_per_eV_per_atom_of_its_element": {"Sc 3d": 0.86, "Zr 4d": 1.01, "In 5s": 0.032, "In 5p": 0.3}}, "ground_state": {"method": "r²SCAN", "program": "our DFT code", "energy_above_hull_meV_per_atom": 29, "magnetic_order": "none"}, "notes_on_the_results": {"notes": ["Within 1.5 eV of the Fermi level the density of states, per eV and atom and averaged over about 0.1 eV, is highest (1.54) at +0.55 eV. It stays above half of that from −1.98 to +0.97 eV, which reaches beyond those 1.5 eV. Within 1.5 eV of the Fermi level it is lowest (0.55) at +1.30 eV."]}, "run_times": {"this_property": ["Our DFT code, r²SCAN single point with density of states (16 atoms, 192 k-points, 900-point k-mesh for the density of states): 38 s on 16 vCPUs (AMD EPYC)."]}}